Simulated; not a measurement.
{"formula": "HgTe", "space_group": "P3_221", "property": "refractive index and optical absorption", "method": {"name": "r²SCAN+rVV10 by independent particles, moved to HSE06's gap, without excitons, local fields, phonons or spin–orbit coupling", "program": "dft", "known_error": "In our tests on 54 crystals with direct gaps over 1.2 eV, it missed the refractive index measured below the gap by 3% on average, while Abbe numbers were about a quarter too high, and absorption near the edge was often only half the measured."}, "notes": ["If p, d or f levels of Hg and Te form a band edge, spin–orbit coupling mixes them, which can brighten a weak or forbidden transition, though not one that parity forbids.", "Coordinates of k are in the reciprocal axes of the conventional cell.", "The remaining notes are on the crystal's structure and ground state.", "Without spin–orbit coupling, a narrow gap in r²SCAN+rVV10 of a compound of Sb, Te, Hg or Tl can be too wide as well as too narrow."], "caution": "Some of these results are doubtful; see the notes after them.", "values": {"refractive_index_at_long_wavelengths": 3.73, "electronic_permittivity": 13.9, "refractive_index_at_589_nm": 5.81, "refractive_index_at_589_nm_by_polarisation": {"across c": 5.24, "along c": 6.81}, "birefringence_at_long_wavelengths": 0.406, "birefringence_at_589_nm": 1.577, "abbe_number": null, "onset_of_direct_absorption_at_1_per_μm_eV": 1.2, "onset_above_band_gap_eV": 0.25, "onset_of_direct_absorption_at_10_per_μm_eV": 2.12, "direct_absorption_at_589_nm_per_μm": 8.4, "efficiency_of_an_ideal_solar_cell_0.5_μm_thick_by_direct_absorption_percent": 23.2}, "measured": ["Measured on HgTe (zincblende, F-43m): electronic permittivity 15.2 (77 K).", "Measured on HgTe (phase not stated): electronic permittivity 15.2 (77 K, reflectance).", "Measured on HgTe (F-43m): electronic permittivity 15.2 (300 K).", "Measured on HgTe (F-43m): refractive index 3.7.", "Measured on HgTe (F-43m): refractive index 3.753 (at 589 nm)."], "structure": {"cell": {"a": 4.558, "c": 10.285}, "sites": [["Hg", "3a", 0.3372, 0, "2/3"], ["Te", "3b", 0.4695, 0, "1/6"]], "relaxed_in": "r²SCAN+rVV10", "starting_structure": "a calculated one from the Materials Project"}, "ground_state": {"method": "r²SCAN+rVV10", "program": "dft", "energy_above_hull_meV_per_atom": 9, "magnetic_order": "none"}, "notes_on_the_results": {"notes": ["Every transition is moved up by 0.30 eV, which makes the least direct gap 1.19 eV, as in HSE06. The band gap in HSE06 is 0.96 eV, and without phonons nothing is absorbed between the two.", "The transition across r²SCAN+rVV10's least direct gap, at a point near k = (0, 0, 0.06), is weak: its Kane energy 2|p|²/m is 0.33 eV, as a mean over polarisations (0.50 across c and 0.00 along c). The first transition at that point whose mean Kane energy is 1 eV or more lies 0.07 eV higher.", "The polarisations' onsets lie close together: their spread, from where one reaches 1 per μm to where all do, is 0.05 eV.", "Up to 8 eV, the mean ε₂, smoothed, has a peak of 27 at 2.4 eV.", "Light of 589 nm lies above the direct gap, so the index there is the real part of a complex one, which we haven't tested and which can change fast with the wavelength. The mean index doesn't rise from 656 nm to 486, where it is 4.78 and 4.43, so it has no Abbe number.", "Sunlight (AM1.5G) offers 50.6 mA/cm² above the band gap of 0.96 eV, of which a film 500 nm thick on a mirror, with no reflection at its front, absorbs 38.0. With only the radiative loss of a perfect absorber with that gap, a film's efficiency would be 23.2%.", "Spin–orbit coupling, which is left out, narrows the least direct gap by 0.24 eV, and may move the onsets by as much. The absorption at 589 nm could then be much stronger.", "The onsets share the error of HSE06's gap. In our tests on 27 semiconductors to which it gave under 1 eV, HSE06 missed the measured gap by 0.2 eV on average.", "The remaining notes are on the crystal's structure and ground state.", "The crystal lies 9 meV per atom above another structure of this formula, a measured one (COD 1537778) in space group F-43m."]}, "run_times": {"this_property": ["HSE06 single point with band energies (6 atoms, 108 k-points, bands at 4 k-points): 65 s on 16 vCPUs (AMD EPYC).", "r²SCAN+rVV10 single point with independent-particle optics, 2 runs (6 atoms, 243 k-points): 22 s (1 k-point for the optics, 11 empty bands) and 8.3 min (33 empty bands) on 4 vCPUs (AMD EPYC).", "Together these used 52 vCPU-minutes."]}}